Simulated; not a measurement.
{"formula": "Cs2Ni3Se4", "space_group": "Fmmm", "property": "phonon spectrum", "method": {"name": "harmonic phonons by finite displacements in r²SCAN+rVV10", "program": "The DFT code for the forces and phonopy 4.13 for the interpolation, with our own scripts for the force constants and sums", "known_error": "In our tests of r²SCAN on insulators without moments, the highest optical frequency at Γ, without any longitudinal shift, was typically 1.3% from the measured one (91 crystals) and the entropy at 298 K 1.2% (62), with nine in ten within about 6 and 4%, but one soft polar mode was 30% too low."}, "notes": ["The force constants are from frozen waves at 5 distinct wavevectors, on a superlattice that is at least 12 Å across.", "The LO–TO splitting is from Born charges and ε∞ found by perturbation theory with r²SCAN.", "The sums over the modes are given whether or not the crystal survives to each temperature, and leave out anharmonicity and thermal expansion.", "An instability between the calculated wavevectors could be missed, as could a weak one to a uniform strain.", "The Debye temperature is that of a Debye spectrum with the same mean frequency, and can lie far from the usual one, which rests on the sound waves.", "The dispersion's lines are in the reciprocal axes of the conventional cell, and run from Γ up to the wave that doubles the primitive cell. A point with * is interpolated, which is least sure for the lowest branches, and can make a real mode imaginary. At ζ = 0 the longitudinal modes have their shift for that direction.", "Wavevectors q are in the reciprocal axes of the conventional cell. After ≡ comes the shortest equivalent one."], "caution": "The crystal's structure or ground state is in some doubt; see the notes after the results.", "structure": {"cell": {"a": 6.156, "b": 10.51, "c": 14.463}, "sites": [["Cs", "8i", 0, 0, 0.34], ["Ni", "4a", 0, 0, 0], ["Ni", "8e", 0.25, 0.25, 0], ["Se", "16m", 0, 0.1676, 0.1046]], "relaxed_in": "r²SCAN+rVV10", "starting_structure": "a calculated one from the Materials Project"}, "values": {"has_imaginary_modes": false, "highest_frequency_cm-1": 303, "optical_frequencies_at_gamma_cm-1": [58, 61, 65, 72, 78, 85, 114, 115, 121, 143, 143, 146, 150, 152, 177, 180, 184, 228, 255, 257, 276, 285, 286, 302], "frequencies_at_zone_boundary_cm-1": {"q = (0, 0, 1)": [19, 22, 39, 58, 61, 62, 63, 82, 86, 114, 116, 121, 143, 144, 146, 150, 152, 177, 179, 183, 228, 255, 257, 277, 285, 286, 303], "q = (0, 1, 0)": [45, 53, 57, 59, 62, 64, 71, 71, 77, 100, 114, 114, 125, 128, 149, 150, 170, 182, 185, 198, 209, 258, 267, 268, 285, 296, 298], "q = (1/2, 1/2, 1/2)": [49, 49, 53, 57, 63, 64, 71, 73, 78, 99, 111, 114, 126, 128, 147, 152, 170, 180, 186, 198, 209, 259, 265, 269, 285, 292, 300], "q = (1, 0, 0) ≡ (0, 1, 1)": [50, 53, 53, 57, 59, 63, 72, 72, 74, 99, 113, 114, 125, 128, 149, 150, 170, 182, 185, 199, 209, 258, 267, 268, 285, 294, 297]}, "dispersion_cm-1": {"(ζ, 0, 0)": {"ζ = 0": [0, 0, 0, 58, 61, 65, 72, 85, 86, 114, 115, 121, 143, 143, 146, 150, 152, 177, 180, 184, 228, 255, 257, 276, 286, 286, 302], "ζ = 1/2*": [46, 46, 50, 53, 62, 71, 72, 72, 81, 92, 111, 117, 126, 136, 140, 153, 169, 180, 188, 195, 211, 260, 263, 270, 285, 293, 299], "ζ = 1": [50, 53, 53, 57, 59, 63, 72, 72, 74, 99, 113, 114, 125, 128, 149, 150, 170, 182, 185, 199, 209, 258, 267, 268, 285, 294, 297]}, "(0, ζ, 0)": {"ζ = 0": [0, 0, 0, 58, 61, 65, 72, 78, 93, 114, 115, 121, 143, 143, 146, 150, 152, 177, 180, 184, 228, 255, 257, 276, 285, 286, 302], "ζ = 1/2*": [24, 29, 48, 54, 66, 68, 71, 73, 86, 101, 115, 122, 135, 136, 148, 150, 159, 181, 184, 186, 220, 257, 261, 273, 285, 290, 301], "ζ = 1": [45, 53, 57, 59, 62, 64, 71, 71, 77, 100, 114, 114, 125, 128, 149, 150, 170, 182, 185, 198, 209, 258, 267, 268, 285, 296, 298]}, "(0, 0, ζ)": {"ζ = 0": [0, 0, 0, 61, 65, 72, 72, 78, 85, 114, 115, 121, 143, 143, 146, 150, 152, 177, 180, 184, 228, 255, 257, 277, 285, 286, 302], "ζ = 1/2*": [13, 15, 25, 62, 63, 64, 68, 83, 84, 115, 115, 121, 143, 144, 146, 150, 152, 177, 179, 184, 228, 255, 257, 277, 285, 286, 303], "ζ = 1": [19, 22, 39, 58, 61, 62, 63, 82, 86, 114, 116, 121, 143, 144, 146, 150, 152, 177, 179, 183, 228, 255, 257, 277, 285, 286, 303]}}, "density_of_states": {"bin_width_cm-1": 20, "percent_of_modes": [0, 3, 11, 15, 5, 7, 9, 9, 4, 10, 3, 1, 4, 7, 9, 2]}, "mean_frequency_cm-1": 149, "mean_frequency_by_element_cm-1": {"Cs": 64, "Ni": 197, "Se": 157}, "debye_temperature_of_the_mean_frequency_K": 287, "widest_gap_cm-1": 27, "branch_groups": [{"branches": 21, "range_cm-1": [0, 228], "kinetic_energy_percent": {"Se": 50, "Cs": 29, "Ni": 21}}, {"branches": 3, "range_cm-1": [255, 277], "kinetic_energy_percent": {"Ni": 74, "Se": 26}}, {"branches": 3, "range_cm-1": [285, 303], "kinetic_energy_percent": {"Ni": 78, "Se": 22}}], "zero_point_energy_meV_per_atom": 27.8, "vibrational_free_energy_meV_per_atom": {"50 K": 27, "100 K": 21, "200 K": -3, "298 K": -37, "600 K": -187, "1000 K": -445}, "vibrational_entropy_J_per_K_mol_atoms": {"50 K": 6.2, "100 K": 15.4, "200 K": 29.2, "298 K": 38.4, "600 K": 55.3, "1000 K": 68.0}, "isochoric_heat_capacity_J_per_K_mol_atoms": {"50 K": 9.6, "100 K": 17.0, "200 K": 22.2, "298 K": 23.6, "600 K": 24.6, "1000 K": 24.8}, "isochoric_specific_heat_at_298_K_J_per_g_K": 0.28, "mean_on_site_force_constant_N_per_m": {"Cs": 34, "Ni": 160, "Se": 135}, "rms_displacement_along_one_axis_at_298_K_Å": {"Cs": 0.136, "Ni": 0.112, "Se": 0.114}, "rms_displacement_along_one_axis_at_0_K_Å": {"Cs": 0.047, "Ni": 0.045, "Se": 0.043}, "rms_displacement_by_axis_at_298_K_Å": {"Cs": {"a": 0.126, "b": 0.13, "c": 0.151}, "Ni": {"a": 0.105, "b": 0.104, "c": 0.125}, "Se": {"a": 0.111, "b": 0.109, "c": 0.123}}}, "ground_state": {"method": "r²SCAN+rVV10", "program": "dft", "energy_above_hull_meV_per_atom": 0, "magnetic_order": "none"}, "notes_on_the_results": {"notes": ["The optical frequencies at Γ are without the shift of the longitudinal modes, which takes none above the highest.", "The zone's boundary is listed only where a wave doubles the cell. The softest mode there has 40% of its kinetic energy on Se, 37% on Cs and 23% on Ni, and moves the atoms mostly along b.", "The remaining notes are on the crystal's structure and ground state.", "At its size, the gap in r²SCAN+rVV10 is typically 20 to 40% too narrow, by our tests, and can be under half the real one."]}, "run_times": {"this_property": ["r²SCAN+rVV10 single point (9 atoms, 256 k-points): 22 s on 4 vCPUs (AMD EPYC).", "r²SCAN+rVV10 single point, 43 runs: from 17 s (9 atoms, 256 k-points) to 51 s (18 atoms, 128 k-points) on 16 vCPUs (AMD EPYC), summing to 26 min.", "r²SCAN DFPT permittivity and Born charges with their ground state (9 atoms, 5×5×5 k-mesh, further k-points of its own for the field's response): 22 s on 16 vCPUs (AMD EPYC).", "phonopy, phonon spectrum and thermal properties from given force constants (9 atoms): 2 s on 4 vCPUs (Intel Xeon).", "phonopy, phonon density of states from given force constants (9 atoms): 2 s on 4 vCPUs (Intel Xeon).", "phonopy, phonon dispersion from given force constants (9 atoms): 1 s on 4 vCPUs (Intel Xeon).", "Together these used 7.1 vCPU-hours."]}}